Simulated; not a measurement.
{"material": "amorphous SiO₂/largely crystalline HfO₂ with an oxide layer of 75% Tb and 25% Y", "family": "dipole layers between amorphous silica and largely crystalline hafnia", "design": {"dopant": "Tb", "codopant": "Y", "share": 25}, "added_cations_1e14_per_cm2": {"Tb": 5.44, "Y": 1.81}, "method": "Learned potentials made this structure. NEP89 quenched the two films, and PET-MAD relaxed them, and then, with every mass set to 25 u, melted the middle of the stack at 5000 K, held it at 3200 K for 4.5 ps, cooled it to 1400 K in 9 ps and then to 100 K, and relaxed it. r²SCAN in our DFT code at 500 eV (PAW, Γ point, dipole correction) then relaxed it for up to 12 steps, towards 0.12 eV/Å. Atoms tagged 0 stayed where the potentials put them, and those tagged 2 moved as one body. The undoped stacks' and crystalline oxides' values were calculated beforehand in our DFT code, with the same PAW files. A threshold shift is the vacuum step of a blank, which is the same stack with a layer of HfO₂, less this stack's. The learned potential is poor for open 4f shells, so it melted Y in place of Tb, and only the DFT relaxation tells the two apart. There Tb is trivalent, with its 4f electrons held in the core, so their levels are left out of the gap.", "check_against_measurements": "This method missed its check: for six elements, differences between mean shifts were 0.32 V off, where 0.25 was allowed and predicting no change gives 0.44. That supports a large change's direction, and not its size. The other quantities are unchecked. No measured shift was compared for Tb. Measured with Y alone, in other stacks: −0.14 V for 0.1 nm of its oxide, and −0.22 V for 0.7 nm (Zheng et al., IEEE Transactions on Electron Devices, 2022).", "limits": "There is no silicon channel, gate metal or fixed charge, and the layer was put at the interface by hand. The potentials have no explicit long-range electrostatics. PET-MAD's energies favour large dipoles more than r²SCAN's do, so it probably exaggerates differences between layers. The slab's free faces can set its gap. The melt's height is fixed by an assumed volume for each oxide, which the added thickness mostly repeats.", "note": "This is one small glass. Its step scatters from glass to glass by 0.6 to 1.2 V, depending on the layer, so only the mean of many is a prediction. A state's shares are as our DFT code divides it among the atoms, and another division would give other shares.", "caution": "Some of these results are doubtful; see the notes after them.", "zero_of_the_shifts": "The blank only adds HfO₂ to HfO₂, which should shift nothing, yet its vacuum step lies 0.26 ± 0.05 V from that of the stack with no layer, for an unknown cause. So the zero of these shifts is unsure by about that much, and those from the blank were mostly more negative than the measured ones.", "threshold_shift_of_all_cells_V": {"mean": -0.45, "standard_error": 0.07, "cells": 126, "mean_from_the_stack_with_no_layer": -0.193}, "r2SCAN": {"vacuum_step_hafnia_less_silica_eV": -0.901, "slab_gap_eV": 3.853, "highest_filled_state_shares": {"O": 0.96, "Si": 0.01, "Hf": 0.01, "Tb": 0.02, "Y": 0.0}, "lowest_empty_state_shares": {"O": 0.39, "Si": 0.0, "Hf": 0.61, "Tb": 0.0, "Y": 0.0}, "threshold_shift_V": -0.481, "largest_force_left_eV_per_angstrom": 0.097, "dopants": {"Tb": {"effective_coordination_number": 5.6, "oxygen_bond_angstrom": 2.284, "share_of_its_oxygens_on_Si": 0.46, "share_of_its_oxygens_on_Hf": 0.58}, "Y": {"effective_coordination_number": 5.39, "oxygen_bond_angstrom": 2.227, "share_of_its_oxygens_on_Si": 0.36, "share_of_its_oxygens_on_Hf": 0.64}}, "Si_O_Si_bridges": 40, "oxygens_on_one_Si": 15, "O_O_bonds": 0}, "structure_from_the_learned_potentials": {"cell_angstrom": [10.5, 10.5, 29.0], "elements": "O O O O O O O O Si O Si O O O Si O Si O O Si O Si O O Si Si Si O O O Si O O O Si O Si O O O Si O O O O O O O O Si Si Si Si O Si O O O O Si O O Si O Si O Si O O O Si Si Hf O O Hf Hf O O O O Hf O O O O O Hf O Hf O O O O Hf O O Hf O Hf O Hf O O O O O O Hf O O O O Hf Hf Hf O Hf O O Hf O O O Hf O Hf O O O Hf Hf O O Hf O Hf O O O Hf O Hf O O O O O Tb Tb O Y Y Tb O O O O Tb O O Tb O Tb", "tags": "00101010110110110010100000011110010101010110100010100010111100111010101121212222121221211112112121121212221122221211212211212212212211211112121111111111111111111111", "positions_angstrom": [[5.346, 7.885, 5.488], [6.791, 5.822, 5.889], [9.884, 0.533, 9.079], [0.037, 2.566, 6.704], [7.903, 6.952, 11.569], [3.437, 4.273, 8.123], [8.375, 4.476, 12.52], [1.665, 0.792, 5.736], [2.779, 0.214, 16.097], [9.243, 8.707, 10.057], [1.586, 2.216, 6.498], [7.344, 4.928, 9.966], [1.418, 9.452, 9.952], [2.336, 8.826, 7.234], [8.379, 1.092, 9.184], [1.696, 3.677, 9.773], [7.77, 0.373, 6.336], [4.191, 5.452, 5.864], [5.926, 5.305, 12.195], [1.474, 7.513, 7.711], [0.099, 2.77, 11.555], [8.383, 5.905, 6.158], [7.542, 0.557, 7.932], [5.347, 9.317, 7.684], [9.937, 8.491, 5.948], [5.214, 8.133, 8.799], [2.143, 9.734, 5.873], [4.706, 7.618, 16.524], [1.168, 0.391, 16.178], [3.966, 8.367, 9.806], [10.384, 9.864, 10.173], [5.153, 6.782, 7.884], [8.458, 3.424, 8.023], [4.999, 1.041, 12.13], [2.932, 2.97, 8.938], [3.367, 0.094, 17.639], [5.375, 6.476, 6.286], [7.221, 9.412, 11.65], [8.534, 5.994, 7.783], [2.231, 7.656, 11.794], [9.028, 3.075, 6.525], [3.542, 2.998, 12.991], [9.89, 4.755, 9.767], [8.937, 9.77, 6.037], [0.792, 5.13, 12.068], [9.098, 7.178, 5.411], [3.725, 9.862, 5.432], [1.899, 6.135, 6.931], [7.756, 1.594, 10.493], [8.52, 4.809, 8.893], [7.768, 8.304, 10.647], [2.922, 4.879, 6.692], [5.168, 9.394, 6.056], [10.449, 7.977, 7.402], [3.246, 2.984, 14.633], [0.84, 8.941, 5.169], [6.668, 8.071, 9.496], [2.194, 1.12, 11.908], [10.252, 0.109, 11.594], [3.893, 7.952, 15.12], [6.382, 10.398, 5.623], [2.355, 1.893, 7.884], [2.404, 8.146, 10.308], [3.807, 2.354, 10.171], [0.617, 1.334, 12.224], [8.192, 1.866, 5.828], [3.681, 1.864, 11.786], [2.261, 3.598, 5.9], [1.761, 7.094, 9.23], [8.988, 4.465, 5.673], [0.545, 4.177, 10.765], [7.387, 5.336, 11.574], [3.904, 2.496, 23.406], [7.084, 6.133, 18.112], [2.615, 4.25, 23.776], [5.544, 7.568, 18.302], [1.238, 4.248, 22.306], [0.116, 9.499, 22.01], [7.896, 5.992, 21.816], [7.89, 9.493, 21.815], [3.894, 0.708, 20.057], [3.9, 9.496, 23.407], [4.929, 8.154, 13.934], [5.369, 5.997, 22.008], [5.054, 7.746, 23.827], [6.74, 4.204, 20.014], [2.642, 9.497, 21.824], [1.248, 6.857, 13.419], [0.095, 5.718, 14.82], [8.384, 5.81, 19.65], [6.759, 0.718, 20.229], [7.86, 7.745, 23.768], [7.306, 2.476, 14.3], [7.036, 2.319, 18.056], [1.237, 7.749, 22.308], [9.208, 0.975, 16.713], [2.609, 0.747, 23.778], [2.629, 9.646, 19.664], [1.496, 7.722, 20.181], [3.906, 5.996, 23.404], [9.191, 0.649, 19.373], [6.489, 4.248, 22.301], [6.559, 9.397, 18.192], [10.301, 7.749, 23.831], [5.056, 4.247, 23.829], [2.612, 7.75, 23.779], [1.016, 9.499, 18.389], [1.333, 2.583, 18.058], [9.149, 9.496, 23.399], [2.646, 6.0, 21.823], [0.118, 2.499, 22.01], [5.365, 9.499, 22.011], [2.038, 4.322, 20.118], [9.151, 2.498, 23.4], [5.833, 4.235, 18.158], [0.282, 0.851, 17.992], [5.052, 0.748, 23.831], [2.682, 2.443, 19.655], [7.859, 0.749, 23.764], [10.299, 0.748, 23.828], [0.224, 7.62, 18.218], [0.034, 1.454, 13.718], [7.862, 4.25, 23.777], [6.69, 7.754, 20.205], [6.482, 0.748, 22.299], [7.893, 2.506, 21.816], [8.008, 2.499, 16.135], [0.121, 6.0, 22.015], [10.303, 4.246, 23.83], [1.361, 0.869, 20.099], [1.236, 0.748, 22.306], [9.15, 5.996, 23.402], [9.271, 3.977, 19.804], [1.812, 6.294, 17.923], [6.485, 7.748, 22.298], [3.932, 8.111, 19.401], [2.808, 6.178, 19.657], [4.334, 3.949, 15.312], [2.736, 6.872, 14.731], [2.644, 2.494, 21.824], [7.886, 9.418, 19.722], [5.366, 2.499, 22.01], [8.165, 2.378, 19.788], [9.21, 7.829, 19.592], [3.439, 1.477, 15.308], [4.559, 5.694, 18.752], [7.848, 10.027, 14.208], [7.263, 6.354, 14.652], [8.718, 6.089, 16.102], [6.113, 4.514, 14.194], [1.736, 3.516, 14.911], [5.329, 0.812, 18.482], [7.078, 0.926, 12.582], [10.157, 3.821, 13.688], [9.722, 8.131, 16.598], [9.51, 3.737, 15.974], [3.078, 9.35, 15.335], [4.349, 2.894, 18.538], [1.033, 4.48, 16.74], [6.867, 4.217, 16.415], [9.77, 5.776, 18.081], [6.94, 8.142, 13.531], [0.102, 8.347, 13.699], [9.906, 9.936, 14.947]]}, "structure_after_r2SCAN": {"cell_angstrom": [10.5, 10.5, 29.0], "elements": "O O O O O O O O Si O Si O O O Si O Si O O Si O Si O O Si Si Si O O O Si O O O Si O Si O O O Si O O O O O O O O Si Si Si Si O Si O O O O Si O O Si O Si O Si O O O Si Si Hf O O Hf Hf O O O O Hf O O O O O Hf O Hf O O O O Hf O O Hf O Hf O Hf O O O O O O Hf O O O O Hf Hf Hf O Hf O O Hf O O O Hf O Hf O O O Hf Hf O O Hf O Hf O O O Hf O Hf O O O O O Tb Tb O Y Y Tb O O O O Tb O O Tb O Tb", "tags": "00101010110110110010100000011110010101010110100010100010111100111010101121212222121221211112112121121212221122221211212211212212212211211112121111111111111111111111", "positions_angstrom": [[5.346, 7.885, 5.488], [6.791, 5.822, 5.889], [9.912, 0.734, 8.991], [0.037, 2.566, 6.704], [8.081, 7.084, 11.374], [3.437, 4.273, 8.123], [8.082, 4.676, 12.527], [1.665, 0.792, 5.736], [2.375, 0.378, 15.792], [9.318, 8.847, 9.833], [1.586, 2.216, 6.498], [7.321, 4.944, 9.93], [1.48, 9.593, 9.779], [2.336, 8.826, 7.234], [8.389, 1.263, 9.098], [1.674, 3.687, 9.719], [7.77, 0.373, 6.336], [4.191, 5.452, 5.864], [5.827, 5.865, 11.951], [1.474, 7.513, 7.711], [-0.038, 2.868, 11.414], [8.383, 5.905, 6.158], [7.542, 0.557, 7.932], [5.347, 9.317, 7.684], [9.937, 8.491, 5.948], [5.214, 8.133, 8.799], [2.143, 9.734, 5.873], [4.328, 8.017, 16.135], [0.798, 0.673, 15.871], [3.986, 8.393, 9.819], [10.441, 10.006, 10.004], [5.153, 6.782, 7.884], [8.458, 3.424, 8.023], [4.859, 1.063, 12.123], [2.932, 2.97, 8.938], [2.961, 0.105, 17.297], [5.375, 6.476, 6.286], [7.241, 9.573, 11.34], [8.534, 5.994, 7.783], [2.091, 7.844, 11.728], [9.028, 3.075, 6.525], [3.714, 3.224, 13.032], [9.907, 4.845, 9.683], [8.937, 9.77, 6.037], [0.715, 5.211, 11.946], [9.098, 7.178, 5.411], [3.725, 9.862, 5.432], [1.899, 6.135, 6.931], [7.771, 1.809, 10.392], [8.52, 4.809, 8.893], [7.869, 8.422, 10.448], [2.922, 4.879, 6.692], [5.168, 9.394, 6.056], [10.449, 7.977, 7.402], [3.132, 3.182, 14.631], [0.84, 8.941, 5.169], [6.71, 8.027, 9.398], [2.1, 1.44, 12.05], [10.321, 0.176, 11.456], [3.5, 8.245, 14.745], [6.382, 10.398, 5.623], [2.355, 1.893, 7.884], [2.392, 8.264, 10.249], [3.786, 2.443, 10.216], [0.48, 1.472, 12.148], [8.192, 1.866, 5.828], [3.633, 2.01, 11.837], [2.261, 3.598, 5.9], [1.765, 7.144, 9.235], [8.988, 4.465, 5.673], [0.528, 4.235, 10.667], [7.319, 5.603, 11.442], [3.431, 2.756, 22.97], [6.629, 6.391, 17.642], [2.142, 4.51, 23.34], [5.134, 7.827, 17.909], [0.765, 4.508, 21.87], [-0.357, 9.759, 21.574], [7.423, 6.252, 21.38], [7.417, 9.753, 21.379], [3.446, 0.944, 19.638], [3.428, 9.756, 22.971], [4.471, 8.494, 13.518], [4.896, 6.257, 21.573], [4.582, 8.007, 23.392], [6.247, 4.452, 19.497], [2.169, 9.757, 21.388], [0.964, 6.988, 13.204], [-0.161, 5.845, 14.61], [7.865, 6.042, 19.224], [6.268, 0.989, 19.793], [7.387, 8.005, 23.332], [6.957, 2.625, 13.989], [6.534, 2.548, 17.561], [0.764, 8.009, 21.872], [8.785, 1.08, 16.381], [2.136, 1.007, 23.342], [2.201, 9.865, 19.246], [1.047, 7.964, 19.764], [3.433, 6.256, 22.968], [8.708, 0.945, 19.007], [6.016, 4.508, 21.865], [6.144, 9.661, 17.784], [9.828, 8.009, 23.396], [4.584, 4.507, 23.393], [2.139, 8.009, 23.344], [0.537, 9.734, 18.009], [0.947, 2.786, 17.689], [8.676, 9.756, 22.963], [2.173, 6.26, 21.387], [-0.354, 2.759, 21.574], [4.892, 9.759, 21.575], [1.612, 4.59, 19.653], [8.678, 2.758, 22.964], [5.31, 4.467, 17.497], [-0.152, 1.09, 17.678], [4.579, 1.008, 23.395], [2.27, 2.692, 19.263], [7.386, 1.009, 23.328], [9.826, 1.008, 23.392], [-0.226, 7.842, 17.89], [-0.3, 1.589, 13.543], [7.389, 4.51, 23.341], [6.235, 8.001, 19.776], [6.009, 1.008, 21.863], [7.42, 2.766, 21.38], [7.683, 2.652, 15.797], [-0.352, 6.26, 21.579], [9.83, 4.506, 23.394], [0.918, 1.101, 19.687], [0.763, 1.008, 21.87], [8.678, 6.256, 22.966], [8.789, 4.22, 19.416], [1.401, 6.598, 17.54], [6.012, 8.008, 21.862], [3.516, 8.316, 19.056], [2.419, 6.445, 19.242], [4.205, 4.101, 15.46], [2.458, 7.024, 14.492], [2.171, 2.754, 21.388], [7.456, 9.708, 19.3], [4.893, 2.759, 21.575], [7.613, 2.682, 19.353], [8.728, 8.082, 19.197], [3.243, 1.644, 15.209], [4.11, 5.935, 18.224], [7.506, 10.108, 13.944], [6.748, 6.624, 14.423], [8.347, 6.247, 15.728], [5.83, 4.691, 13.856], [1.623, 3.725, 14.708], [4.867, 1.04, 18.032], [6.966, 1.04, 12.384], [9.964, 3.928, 13.52], [9.303, 8.307, 16.236], [9.259, 3.818, 15.694], [2.557, 9.581, 14.886], [3.908, 3.119, 18.138], [0.688, 4.722, 16.522], [6.726, 4.483, 15.978], [9.35, 5.991, 17.74], [6.478, 8.284, 13.142], [-0.251, 8.424, 13.404], [9.552, 9.999, 14.699]]}, "notes_on_the_results": {"known_limit": "Where our DFT code holds a lanthanide's 4f shell in the core, it uses pslibrary's PAW files with an added f projector. That projector was set by agreement with VASP, so a repeat in VASP isn't wholly independent. "}, "run_times": ["melt and quench of 2 cells with the learned potential PET-MAD, 64 runs (164 atoms): 2,499 to 4,549 s each on 4 vCPUs (AMD EPYC, Intel Xeon).", "r²SCAN relaxation in our DFT code, 127 runs (164 atoms): 147 to 1,082 s each on 16 vCPUs (AMD EPYC, Intel Xeon).", "HSE06 single point in our DFT code, 4 runs (164 atoms): 562 to 1,181 s each on 16 vCPUs (AMD EPYC, Intel Xeon)."]}